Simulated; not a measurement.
{"fragment": "Ni(EtCp)2", "formula": "NiC14H18", "covered_by": "H*, 18 in the cell, or 11.0 a nm²", "abbreviations": {"EtCp": "ethylcyclopentadienyl, C7H9"}, "face": "NiAl(110)", "about": "Part of a network of reactions for the thermal atomic layer deposition of NiAl on itself. The slab was cut from the crystal at rev-vdW-DF2's lattice (a = 2.881 Å), and is 6.2 Å thick, with its lowest 50% of atoms held and Al and Ni outermost. In rev-vdW-DF2 it had the lowest surface energy of 8 endings of 5 low-index faces that aren't polar, each in its smallest cell, at chemical potentials midway between those of the film's equilibria with its two neighbouring solids. In rev-vdW-DF2's tests of this slab with Cl, CO and an adatom, a finer k-mesh than the energies' moved an energy of adsorption by up to 0.02 eV (1.2%), a wider cell (where the site was the same) by 0.01 eV (1.1%), and more held layers by 0.04 eV (2.9%), where the percentages are of those energies' mean size.", "method": "Plane-wave PAW DFT in our DFT code. rev-vdW-DF2 made the structures and vibrations, from starts that learned potentials proposed, and r²SCAN+rVV10, optB88-vdW and RPBE are single points on those structures. optB88-vdW is close kin to rev-vdW-DF2, so their agreement shows little. RPBE has no dispersion, so it binds large fragments too weakly, to the slab and to each other. A star marks what is adsorbed. Energies are electronic, with no zero-point energy unless they say so. PET-MAD ran with D3 dispersion. The slab is Al56Ni56, with its lowest 56 atoms held, in a cell of 1.64 nm² by 27.5 Å, with a dipole correction. Its k-mesh is 2×2 shifted for structures and 3×3 for energies, which are extrapolated from a Gaussian smearing of 0.2 eV. Each energy had a search for lower electronic states. rev-vdW-DF2's also tested for a magnet, and the other methods have spin only where it found one. In a bond or a structure the slab's atoms are marked (s) and the layer's (l), and z is from the slab's highest atom under the layer alone. Atoms count as bonded within 1.22 times the sum of their covalent radii plus 0.1 Å, and hollows of different stacking aren't told apart. Wavenumbers are with the slab held still, so by the reduced mass the stretch of a bond to one of its atoms is too low, by up to about half where that atom is much the lighter. The layer is held still too, so the stretch of a heavy atom's bond to one of its light atoms can be several times too low. The layer's copies are spectators, and whatever the equation names is added to them. Every structure has that same count, which stay whole on the slab but are arranged anew, and its energy is taken against the layer alone, as its own search arranged it, which needn't be the lowest way. What is added can squeeze the spectators into the rest of a small cell, which can cost more than on a wide face at this coverage. Only a metal atom that is added, bare or in a complex, may bond to spectators, and not if one of its ligands is their like. Any other bond to one counts as another species, and so as another step. Whether such a layer would form, or last at a process's temperature, isn't tested here.", "the_layer_alone_in_rev-vdW-DF2": {"copies_by_their_bonds": {"H to 1 Al and 2 Ni": 13, "H to 1 Al and 1 Ni": 3, "H to 2 Al and 1 Ni": 2}}, "known_errors": ["Against 9 binding energies of H, O and small molecules on Ru, Rh and Ir, derived from measurements, the mean absolute error was 0.33 eV (29% of the mean size) in rev-vdW-DF2, 0.49 (43%) in r²SCAN+rVV10, 0.33 (29%) in optB88-vdW and 0.29 (25%) in RPBE. In rev-vdW-DF2, all of them were too strong. RPBE's error is mostly that of NH₃ and two alkanes, which it binds too weakly or not at all. In rev-vdW-DF2, 7 differences between them of over 0.2 eV (0.61 on average) were 25% off, and 100% had the right sign. So rev-vdW-DF2 missed our pass mark (0.2 eV and 25%, with differences under 50% off and 85% right in sign). Trends between faces are barely tested. No measured case had a halogen, a precursor or a large ligand, or was on Mo or a compound.", "In all 26 whole reactions that were checked against tabulated enthalpies (of metal halides, carbonyls and RuO₄), all four methods put the way from the gaseous precursor to the film too far uphill, by a mean 1.6 to 1.9 eV a molecule (47% to 57% of the mean size). Their spread doesn't show this error, and how it's shared among the steps is unknown.", "That check is of clean faces. Among spectators only two values were checked, water's binding among O on Ru and CO's barrier to burning among O on Rh (with 0.44 of a layer, against the measured 0.5), and the mean absolute error was 0.18 eV (20% of the mean size) in rev-vdW-DF2, 0.33 (37%) in r²SCAN+rVV10, 0.18 (21%) in optB88-vdW and 0.27 (30%) in RPBE. These are too few for a pass.", "A lower arrangement may exist. A fragment that is no step's reactant has seldom had such a start.", "Of 161 random states and tops on covered faces, a search twice as long from another seed found one lower by over 0.1 eV for 29 (18%), by 1.12 eV at most, and only a higher one for 25. It found one for 1 of the 2 that had none.", "In 14 random cases with no spin in the narrower cells, VASP's r²SCAN+rVV10 gave the saddles' heights over their two ends within 0.008 eV of this program's on average (1.0% of their mean size), and 0.04 eV at worst."], "search": "The learned potential PET-MAD relaxed 56 starts, and then 32 changes to the lowest. The starts brought the free molecule down onto the layer or into a hole in it, or took its poses from the clean face, so a lower form may lie behind a barrier. Another learned potential relaxed the lowest again. DFT relaxed 4 of the proposed structures.", "reaction": "Ni(EtCp)2(g) → Ni(EtCp)2*", "its_energy_eV": {"covered": {"rev-vdW-DF2": -0.91, "r²SCAN+rVV10": -0.9, "optB88-vdW": -1.06, "RPBE": 0.27, "range": "1.33 eV, 169% of their mean size (0.16 eV without RPBE)", "signs": "differ, but only by RPBE's"}, "clean": {"rev-vdW-DF2": -1.04, "r²SCAN+rVV10": -1.03, "optB88-vdW": -1.14, "RPBE": 0.18}}, "rise_from_the_clean_face_eV": {"rev-vdW-DF2": 0.13, "r²SCAN+rVV10": 0.13, "optB88-vdW": 0.08, "RPBE": 0.1, "range": "0.05 eV, 45% of their mean size (0.05 eV without RPBE)", "signs": "agree"}, "in_rev-vdW-DF2": {"bonded": "no bond to the slab", "bonded_on_the_clean_face": "no bond to the slab", "bonds_to_the_slab_Å": "none, and the nearest contact is 2.97 Å", "own_bonds_Å": {"C2–C6": 1.53, "Ni1–C9": 2.16, "C6–C9": 1.5, "Ni1–C10": 2.15, "C9–C10": 1.43, "Ni1–C12": 2.15, "C10–C12": 1.43, "Ni1–C14": 2.15, "C12–C14": 1.43, "Ni1–C16": 2.15, "C9–C16": 1.43, "C14–C16": 1.43, "C18–C22": 1.53, "Ni1–C25": 2.17, "C22–C25": 1.5, "Ni1–C26": 2.16, "C25–C26": 1.43, "Ni1–C28": 2.16, "C26–C28": 1.43, "Ni1–C30": 2.15, "C28–C30": 1.43, "Ni1–C32": 2.15, "C25–C32": 1.43, "C30–C32": 1.43}, "bader_charge_e": 0.14, "bader_charges_e": {"Ni1": 0.69, "C2": 0.03, "C6": 0.07, "C9": -0.09, "C10": -0.12, "C12": -0.11, "C14": -0.11, "C16": -0.12, "C18": 0.03, "C22": 0.07, "C25": -0.08, "C26": -0.11, "C28": -0.16, "C30": -0.13, "C32": -0.11}, "work_function_eV": {"the_layer_alone": 4.53, "with_it": 3.72}, "moment_of_the_cell_μB": 1.65, "wavenumbers_cm-1": "29 35 45 49 53 55 59 72 82 105 115 140 174 200 212 224 237 242 247 266 319 321 372 411 417 537 553 571 579 618 627 756 760 761 768 786 790 816 823 826 830 858 862 888 892 968 972 1011 1013 1030 1032 1037 1039 1043 1046 1056 1057 1189 1193 1217 1219 1245 1249 1287 1294 1324 1330 1341 1350 1363 1365 1386 1392 1415 1426 1443 1445 1453 1454 1462 1463 2887 2907 2939 2942 2948 2951 2998 3011 3012 3014 3122 3127 3131 3134 3137 3142 3145 3152", "to_the_nearest_spectators_Å": ["H29–H(l) 2.53", "H23–H(l) 2.57", "H31–H(l) 2.69"], "structure_Å": "Ni1 0.00 0.00 4.72; C2 -1.48 3.48 4.62; H3 -1.33 2.94 3.68; H4 -2.50 3.25 4.98; H5 -1.45 4.56 4.41; C6 -0.42 3.11 5.66; H7 -0.59 3.71 6.58; H8 0.58 3.40 5.29; C9 -0.39 1.66 6.05; C10 -1.48 0.74 6.09; H11 -2.51 0.96 5.79; C12 -1.01 -0.52 6.55; H13 -1.60 -1.42 6.67; C14 0.39 -0.40 6.80; H15 1.05 -1.19 7.15; C16 0.77 0.94 6.49; H17 1.78 1.35 6.56; C18 0.40 -3.87 4.07; H19 -0.14 -3.56 4.97; H20 0.92 -4.81 4.28; H21 -0.34 -4.07 3.28; C22 1.39 -2.79 3.63; H23 1.92 -3.14 2.72; H24 2.18 -2.66 4.39; C25 0.77 -1.46 3.32; C26 -0.60 -1.20 3.03; H27 -1.41 -1.92 3.05; C28 -0.74 0.19 2.70; H29 -1.68 0.71 2.51; C30 0.56 0.79 2.80; H31 0.78 1.85 2.67; C32 1.48 -0.22 3.19; H33 2.55 -0.09 3.34; H(l) -1.62 2.37 0.61; H(l) 3.67 -2.58 0.92; H(l) 1.05 3.60 0.64"}, "run_times": ["a search for a fragment's layers with the learned potential PET-MAD (151 atoms): 2,914 s on 16 vCPUs (AMD EPYC).", "anneals by molecular dynamics, and relaxations with a learned potential, and not DFT (130 atoms): 34 s on one shared H100.", "relaxations with a learned potential, and not DFT, 2 runs (130 to 163 atoms): 1 to 3 s each on one shared H100.", "rev-vdW-DF2 relaxation of a slab in our DFT code, 8 runs (130 to 163 atoms): 80 to 1,987 s each on 16 vCPUs (AMD EPYC, Intel Xeon).", "rev-vdW-DF2 single point on a slab in our DFT code, with a search for lower electronic states, 3 runs (130 atoms): 43 to 1,575 s each on 16 vCPUs (AMD EPYC, Intel Xeon).", "a search for a fragment's poses with the learned potential PET-MAD (145 atoms): 639 s on 16 vCPUs (AMD EPYC).", "a search for a fragment's poses among spectators with the learned potential PET-MAD (163 atoms): 714 s on 16 vCPUs (Intel Xeon).", "r²SCAN+rVV10 single point on a slab in our DFT code, with a search for lower electronic states (130 atoms): 519 s on 16 vCPUs (Intel Xeon).", "optB88-vdW single point on a slab in our DFT code, with a search for lower electronic states (130 atoms): 133 s on 16 vCPUs (Intel Xeon).", "RPBE single point on a slab in our DFT code, with a search for lower electronic states (130 atoms): 71 s on 16 vCPUs (AMD EPYC).", "rev-vdW-DF2 single point on a slab in our DFT code, with a search for lower electronic states (163 atoms): 606 s on 32 vCPUs (Intel Xeon).", "rev-vdW-DF2 force constants of an adsorbate by finite differences in our DFT code, 6 runs (163 atoms): 1,833 to 5,087 s each on 16 vCPUs (AMD EPYC, Intel Xeon).", "r²SCAN+rVV10 single point on a slab in our DFT code, with a search for lower electronic states (163 atoms): 308 s on 32 vCPUs (AMD EPYC).", "optB88-vdW single point on a slab in our DFT code, with a search for lower electronic states (163 atoms): 269 s on 32 vCPUs (AMD EPYC).", "RPBE single point on a slab in our DFT code, with a search for lower electronic states (163 atoms): 170 s on 32 vCPUs (AMD EPYC)."]}